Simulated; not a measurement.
{"formula": "ZnIn2CrF6", "space_group": "I4/mmm", "property": "relaxed structure and formation energy", "method": {"name": "r²SCAN+U (U = 1 eV on Cr)", "program": "dft", "known_error": "On oxides and halides with a U in our tests, it missed measured formation enthalpies by 0.03 eV per atom and volumes by 1% on average. Its competing phases and elements may have used any of our builds. Put on one zero, their energies agreed within 0.13 meV per atom in nine of ten, but about one magnetic run in fifty ended in another state."}, "notes": ["The hull is built from a list of measured and predicted phases of these elements, in the same method. Most of those were relaxed by a learned potential and then loosely by DFT, which in a few left the potential's cell as it was.", "The energies of the metals with a U, and of O₂, F₂ and Cl₂, each have a shift that is fitted to measured formation enthalpies.", "In our tests on fluorides of Cr and Co, the method favoured the metal's higher valence by about 0.2 eV per metal atom, which bears on the energy above the hull.", "A label such as F1 counts that element's sites, in the structure's order.", "The formation energy is relative to hcp Zn, tetragonal In, Cr's fitted energy and F₂'s fitted energy.", "Our list of phases has no other structure of this formula, so none was compared.", "In our tests on five chlorides and bromides, the gap in r²SCAN with a U was up to 1.5 eV too narrow. We have tested no fluoride, whose gap may be several eV too narrow.", "r²SCAN+U can choose the wrong magnetic order, or give one to a crystal that really has none."], "caution": "Some of these results are doubtful; see the notes after them.", "values": {"formation_energy_eV_per_atom": -2.277, "energy_above_hull_meV_per_atom": 99, "band_gap_eV": 1.47, "gap_is_direct": false, "least_direct_gap_eV": 1.86, "density_g_per_cm3": 5.2, "volume_Å3_per_atom": 14.73, "magnetic_order": "ferromagnetic", "kind_of_order_is_decided_in_this_method": false, "net_moment_μB_per_formula_unit": 4.0, "dimensions_of_bonding": 3, "is_polar": false, "nearest_neighbours_Å": {"Zn–F": 1.98, "Cr–F": 1.99, "In–F": 2.89}, "neighbours": {"Zn": "6 F (2 at 1.98 and 4 at 2.08 Å) [ZnF₆ octahedron]", "In": "12 F (4 at 2.89 and 8 at 3.02 Å) [InF₁₂ cuboctahedron]", "Cr": "6 F (4 at 1.99 and 2 at 2.48 Å) [CrF₆ octahedron, uneven bonds]", "F1": "1 Zn at 1.98 Å, 1 Cr at 2.48 Å (Zn–F–Cr 180°) and 4 In at 2.89 Å", "F2": "1 Cr at 1.99 Å, 1 Zn at 2.08 Å (Cr–F–Zn 180°) and 4 In at 3.02 Å"}, "shortest_distances_of_other_pairs_Å": {"Zn–In": 3.64, "In–Cr": 3.64}, "lowest_mixture_of_other_formulas": [{"formula": "CrF3", "space_group": "R-3c", "share_of_atoms": 0.4, "formation_energy_eV_per_atom": -3.044, "structure_is_from": "the Materials Project"}, {"formula": "ZnF2", "space_group": "P4_2/mnm", "share_of_atoms": 0.3, "formation_energy_eV_per_atom": -2.605, "structure_is_from": "the Materials Project"}, {"formula": "InF2", "space_group": "C2/c", "share_of_atoms": 0.15, "formation_energy_eV_per_atom": -2.512, "structure_is_from": "Alexandria"}, {"formula": "In", "share_of_atoms": 0.15}], "energy_above_that_mixture_meV_per_atom": 99}, "structure": {"cell": {"a": 5.75, "c": 8.913}, "sites": [["Zn", "2a", 0, 0, 0], ["In", "4d", 0, 0.5, 0.25], ["Cr", "2b", 0, 0, 0.5], ["F", "4e", 0, 0, 0.222], ["F", "8h", 0.2554, 0.2554, 0]], "relaxed_in": "r²SCAN+U (U = 1 eV on Cr)", "before_relaxation": {"source": "a calculated one from the Alexandria database", "space_group": "I4/mmm", "cell": {"a": 5.883, "c": 8.923}, "sites": [["Zn", "2a", 0, 0, 0], ["In", "4d", 0, 0.5, 0.25], ["Cr", "2b", 0, 0, 0.5], ["F", "4e", 0, 0, 0.226], ["F", "8h", 0.2546, 0.2546, 0]]}}, "notes_on_the_results": {"notes": ["A learned potential took the relaxation's first steps, and DFT finished it. Its relaxation looked for no distortion of lower symmetry, except any that an order of spins or orbitals brings. A separate calculation of its harmonic phonons, in the same method, gave an imaginary mode. That may mean that the crystal would distort at 0 K, but in a metal or a magnet it can also be only an error of that calculation. These values are for the structure as given.", "The lowest orders that were compared lie within 1 meV per magnetic atom of each other, so in this method the crystal would order only below about 10 K, if at all, unless other pairs of spins couple more strongly.", "Through its 6 F, Zn shares faces with 8 In, and corners with 6 Cr. Through its 12 F, In shares faces with 4 Zn, 6 In and 4 Cr, and corners with 12 In. Through its 6 F, Cr shares faces with 8 In, and corners with 6 Zn.", "The magnetic order is undecided, since the lowest states are too close to rank with confidence.", "The gap depends on the order: in r²SCAN+U and on the same k-points, another state, with opposed spins and no net moment, has a gap that is 0.15 eV wider.", "Occupations of the d shells' natural orbitals, out of 1 for each spin, with U = 1 eV on Cr: Cr, majority 0.99 × 3, 0.94, 0.18 and minority 0.13, 0.06 × 2, 0.04 × 2.", "The electrons with a U may settle in several states, and this is the lowest that a search found in this cell.", "The band gap runs from the top of the valence bands at Γ in the majority spin to the bottom of the conduction bands at the zone-boundary point k = (0.5, 0.5, 0) in the other. The least direct gap within one spin lies at the zone-boundary point k = (0.5, 0.5, 0.5). Here k is in the reciprocal axes of the conventional cell."]}, "run_times": {"relaxation_and_ground_state": ["The learned potential PET-OMat, first guess at the structure, which DFT may not use (10 atoms): 11 s on 4 vCPUs (AMD EPYC).", "r²SCAN+U single point, 9 runs (spin-polarised): from 8 s (10 atoms, 75 k-points) to 15 s (20 atoms, 32 k-points, light settings) on 4 vCPUs (AMD EPYC), summing to 97 s.", "r²SCAN+U search for the lowest filling of the orbitals, 2 runs (10 atoms, 16 k-points, spin-polarised, light settings): 7 to 9 s each on 4 vCPUs (AMD EPYC).", "r²SCAN+U relaxation (10 atoms, 75 k-points, spin-polarised, 7 steps): 20 s on 4 vCPUs (AMD EPYC).", "r²SCAN+U relaxation, 3 runs (spin-polarised, 2 steps): from 11 s (10 atoms, 245 k-points) to 29 s (20 atoms, 256 k-points) on 16 vCPUs (AMD EPYC), summing to 51 s.", "r²SCAN+U single point with band energies, 2 runs (10 atoms, 8×8×8 k-mesh, spin-polarised): 11 s (bands at 20 k-points) and 14 s (bands at 59 k-points) on 16 vCPUs (AMD EPYC).", "Together these used 30 vCPU-minutes."]}}